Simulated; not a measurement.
{"formula": "Th2N2Po", "space_group": "I4/mmm", "property": "refractive index and optical absorption", "method": {"name": "r²SCAN by independent particles, moved to HSE06's gap, without excitons, local fields, phonons or spin–orbit coupling", "program": "dft", "known_error": "In our tests on 54 crystals with direct gaps over 1.2 eV, it missed the refractive index measured below the gap by 3% on average, while Abbe numbers were about a quarter too high, and absorption near the edge was often only half the measured."}, "notes": ["If p, d or f levels of Po form a band edge, spin–orbit coupling mixes them, which can shrink the spread between polarisations.", "The onsets share the error of HSE06's gap. We have no test against measurement on compounds of Po or At, and in our tests on 56 of Tl, Pb or Bi, HSE06 without spin–orbit coupling missed the measured gap by 0.5 eV on average, and was usually too wide.", "The remaining notes are on the crystal's structure and ground state.", "Rough estimates, from structures that learned potentials relaxed, put some other structures of this formula higher, and DFT didn't calculate them.", "Nearly all the compounds of Po from which the hull is built are copies of like elements' compounds, so a missing competing phase is likelier than usual.", "Without spin–orbit coupling, the gap in r²SCAN of a compound of Pb, Bi or Po can be far wider than the real one, as it is in PbTe and Bi₂Te₃.", "With spin–orbit coupling a gap in r²SCAN is usually too narrow, so it needn't be nearer the real one than the gap without."], "caution": "Some of these results are doubtful; see the notes after them.", "structure": {"cell": {"a": 4.135, "c": 13.374}, "sites": [["Th", "4e", 0, 0, 0.3341], ["N", "4d", 0, 0.5, 0.25], ["Po", "2a", 0, 0, 0]], "relaxed_in": "r²SCAN", "starting_structure": "a guess, made by putting other elements into another crystal's structure, with its cell estimated from like compounds, by learned potentials and a fit to DFT's volumes"}, "values": {"refractive_index_at_long_wavelengths": 3.01, "electronic_permittivity": 9.07, "refractive_index_at_589_nm": 3.51, "refractive_index_at_589_nm_by_polarisation": {"across c": 3.69, "along c": 3.11}, "birefringence_at_long_wavelengths": 0.226, "birefringence_at_589_nm": 0.574, "abbe_number": null, "onset_of_direct_absorption_at_1_per_μm_eV": 2.11, "onset_above_band_gap_eV": 0.15, "onset_of_direct_absorption_at_10_per_μm_eV": 2.53, "direct_absorption_at_589_nm_per_μm": 0.89, "efficiency_of_an_ideal_solar_cell_0.5_μm_thick_by_direct_absorption_percent": 18.6}, "ground_state": {"method": "r²SCAN", "program": "dft", "energy_above_hull_meV_per_atom": 0, "magnetic_order": "none"}, "notes_on_the_results": {"notes": ["Every transition is moved up by 0.22 eV, which makes the least direct gap 2.07 eV, as in HSE06. The band gap in HSE06 is 1.96 eV, and without phonons nothing is absorbed between the two.", "The transition across r²SCAN's least direct gap, at Γ, is allowed: its Kane energy 2|p|²/m is 2.93 eV, as a mean over polarisations (4.4 across c and 0.00 along c). That is summed over the 2 transitions within about 0.03 eV of the lowest.", "Some polarisation reaches 1 per μm at 2.09 eV, and at 3.02 eV all of them do, a spread of 0.93 eV. By axis, it is first reached at 2.09 eV across c and 3.02 eV along c.", "Up to 9 eV, the mean ε₂, smoothed by 0.1 eV, has a peak of 20 at 4.5 eV.", "Light of 589 nm lies above the direct gap, so the index there is the real part of a complex one, which we haven't tested and which can change fast with the wavelength. The mean index rises by 0.3317 from 656 to 486 nm, for an Abbe number of 7.6, which doesn't count, since the crystal absorbs at or near those wavelengths.", "Sunlight (AM1.5G) offers 15.5 mA/cm² above the band gap of 1.96 eV, of which a film 500 nm thick on a mirror, with no reflection at its front, absorbs 12.2 by direct transitions. With only the radiative loss of a perfect absorber with that gap, a film's efficiency would be 18.6%.", "Spin–orbit coupling, which is left out, narrows the least direct gap by 0.76 eV, and may move the onsets by as much. The absorption at 589 nm could then be much stronger. A solar cell's efficiency could be far from this one."]}, "run_times": {"this_property": ["HSE06 single point with band energies (5 atoms, 72 k-points, bands at 3 k-points): 10 s on 16 vCPUs (AMD EPYC).", "r²SCAN single point with independent-particle optics, 2 runs (5 atoms, 147 k-points): 10 s (1 k-point for the optics, 34 empty bands) and 74 s (46 empty bands, k·p interpolation between the k-points) on 4 vCPUs (Intel Xeon).", "Together these used 8.3 vCPU-minutes."]}}